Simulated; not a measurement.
{"formula": "Ti7VN8", "space_group": "Fm-3m", "property": "vacancy", "of": {"defect": "N vacancy", "site": ["N", "24e", 0.249, 0, 0], "charge": 0}, "method": {"name": "r²SCAN supercell, relaxed in a fixed cell", "program": "dft", "known_error": "In 25 pure metals the vacancy's energy was 0.3 eV from the measured one on average and up to 1.1 eV off; no alloy or metallic compound was checked, and of magnetic compounds only two oxides, whose O vacancies were 0.3 and 0.9 eV too high."}, "notes": ["It is in a ferrimagnetic supercell of 96 atoms that repeats every 10.4 Å.", "In the compound the chemical potential of N is at most its element's, and wherever it is lower, the vacancy costs less by as much.", "An element's sites are numbered in the order in which the structure lists them.", "The remaining notes are on the crystal's structure and ground state.", "r²SCAN can give a metal moments that are too large, or that the real one lacks, and can choose the wrong order."], "values": {"formation_energy_with_its_atom_put_in_its_element_eV": 2.96, "the_same_with_no_atom_moved_eV": 3.19, "element_as": "N₂ molecules", "change_of_net_moment_muB": -0.5}, "structure": {"cell": {"a": 8.452}, "sites": [["Ti", "4a", 0, 0, 0], ["Ti", "24d", 0, 0.25, 0.25], ["V", "4b", 0.5, 0.5, 0.5], ["N", "8c", 0.25, 0.25, 0.25], ["N", "24e", 0.249, 0, 0]], "relaxed_in": "r²SCAN", "starting_structure": "an ordered model of a disordered alloy, made by putting other elements into a structure from the Materials Project or the Crystallography Open Database and relaxing it with the learned potential PET-OMat"}, "ground_state": {"method": "r²SCAN", "program": "dft", "energy_above_hull_meV_per_atom": 5, "magnetic_order": "ferrimagnetic"}, "notes_on_the_results": {"notes": ["Of the sites that DFT relaxed, the cheapest is N2.", "Relaxing moves the nearest atoms: 5 Ti by 0.08 Å outwards on average; 1 V by 0.04 Å outwards.", "A learned potential (PET-OMat) gave DFT its first guesses, and found no other low minimum by pushing the atoms around this vacancy. Also relaxed: N1, 0.03 eV higher (its largest move is Ti's 0.08 Å)."]}, "run_times": {"this_property": ["The learned potential PET-OMat, relaxations of a supercell with a vacancy (95 atoms, 2 defect positions): 47 s on 16 vCPUs (AMD EPYC).", "r²SCAN relaxation in a fixed cell, 3 runs (3×3×3 k-mesh, spin-polarised): from 3.0 min to 4.0 min (both of those: 95 atoms, 5 steps) on 16 vCPUs (AMD EPYC), summing to 10 min.", "r²SCAN single point, 4 runs (spin-polarised): from 74 s (16 atoms, 1,080 k-points) to 9.4 min (95 atoms, 180 k-points) on 16 vCPUs, summing to 15 min.", "r²SCAN single point (16 atoms, 162 k-points, spin-polarised): 43 s on 4 vCPUs (AMD EPYC).", "r²SCAN single point (95 atoms, 180 k-points, spin-polarised): 6.4 min on 32 vCPUs (AMD EPYC).", "Together these used 10 vCPU-hours.", "Its runs, timed or not, include those on the perfect crystal, but not any shared ones behind its element's energy."]}}